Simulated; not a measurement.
{"formula": "Y2GeCl2", "space_group": "R-3m", "property": "spin–orbit splittings at the band edges", "method": {"name": "r²SCAN with spin–orbit coupling", "program": "dft", "known_error": "In our tests on 11 semiconductors with no atom heavier than tellurium, r²SCAN's split-off energies were typically 5% under the measured ones (in Carrier and Wei, arXiv:cond-mat/0403409), while its gaps are usually too narrow, and its spin splittings have had only one test against measurement (Sakano et al., arXiv:1205.3005)."}, "notes": ["The bands, and so the gap, were made self-consistent with spin–orbit coupling, with no atom moved.", "The crystal has an inversion, which with time reversal keeps every level twofold, so no band's spins are split.", "Coordinates of k are in the reciprocal axes of the conventional cell."], "caution": "The crystal's structure or ground state is in some doubt; see the notes after the results.", "values": {"r²SCAN_gap_without_the_coupling_eV": 0.3, "r²SCAN_gap_with_the_coupling_eV": 0.25, "valence_top_at": "Γ", "conduction_bottom_at": "zone-boundary point k = (0, 0.5, 1)", "valence_spin_splitting_meV": 0, "valence_spin_splitting_coefficient_α_eV_Å": 0, "conduction_spin_splitting_meV": 0, "conduction_spin_splitting_coefficient_α_eV_Å": 0}, "structure": {"cell": {"a": 4.06, "c": 27.629}, "sites": [["Y", "6c", 0, 0, 0.3917], ["Ge", "3a", 0, 0, 0], ["Cl", "6c", 0, 0, 0.2186]], "relaxed_in": "r²SCAN+rVV10", "starting_structure": "a calculated one, made by putting other elements into a structure from the Materials Project or the Crystallography Open Database and relaxing it with the learned potential PET-OMat"}, "ground_state": {"method": "r²SCAN+rVV10", "program": "dft", "energy_above_hull_meV_per_atom": 0, "magnetic_order": "none"}, "notes_on_the_results": {"notes": ["Without the coupling, neither edge is a threefold level that lies clear of the other bands, so no split-off energy is given.", "The remaining notes are on the crystal's structure and ground state.", "In r²SCAN+rVV10, a gap as narrow as this crystal's is often half the real one, or less."]}, "run_times": {"this_property": ["r²SCAN single point, 2 runs (5 atoms): 6 s (100 k-points) and 6 s (392 k-points) on 4 vCPUs (Intel Xeon).", "r²SCAN single point with band energies, 2 runs (5 atoms, 242 k-points): 5 s (bands at 104 k-points) and 6 s (bands at 21 k-points) on 4 vCPUs.", "r²SCAN+SOC single point with band energies (5 atoms, 121 k-points, with a search for the band edges over many further k-points): 7 s on 16 vCPUs (Intel Xeon).", "Together these used 3.4 vCPU-minutes."]}}